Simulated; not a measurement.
{"formula": "SrN2I2", "space_group": "C2/m", "property": "orbital make-up of the electronic states", "method": {"name": "r²SCAN+rVV10, with Löwdin's projections of the states", "program": "our DFT code", "known_error": "In our tests on 61 crystals, our DFT code and VASP agreed within 0.05 eV on a centre and 1 point on a share nine times in ten, but another choice of orbitals often changes a share by 10 to 60% of itself, and typically moves a centre by 0.1 eV, or by 0.3 for an early metal's d and 0.7 for a metal's p."}, "notes": ["Our DFT code projects the states on free atoms' orbitals, made orthogonal by Löwdin's method, and our own script averages over energy, so counts and shares are approximate.", "A shell's centre is the mean energy of the middle 80% of its filled states, over all its element's atoms, and its marks are the means around their 10% and 90% points. Its count includes its share of the bonds, so a formally empty shell has one too.", "What a shell has below the lowest energy that is counted, as in the 2s bands of N, O and F, is left out, so its count can be short.", "Energies are from the valence-band top, and states are counted down to −12 eV. A shell may have gaps between its marks, so its centre is a mean and needn't be a level. Weight in a distant band can pull a mark far out, and the centre too.", "The shares of the highest filled and the lowest empty state are means over any states that are degenerate with them. Those within 0.3 eV can differ, since a flatter band nearby can outweigh that state.", "The rest of the states lies in shells that aren't named, such as most elements' outer s, or in no orbital, as between the atoms. Most metals' empty p shells aren't projected on, so their neighbours' counts and shares take in part of that weight.", "The empty d shell of Sr is projected on for the shares, and not for the counts.", "The d shell of Sr is wide enough to take in part of the neighbours' states, so its weight in the filled states can be too high.", "These states are calculated without spin–orbit coupling, which would split I 5p.", "The remaining notes are on the crystal's structure and ground state.", "The gap in r²SCAN+rVV10 is typically 20 to 30% too narrow, by our tests.", "With spin–orbit coupling a gap in r²SCAN+rVV10 is usually too narrow, so it needn't be nearer the real one than the gap without."], "caution": "The crystal's structure or ground state is in some doubt; see the notes after the results.", "structure": {"cell": {"a": 8.139, "b": 4.738, "c": 9.782, "beta": 91.68}, "sites": [["Sr", "2a", 0, 0, 0], ["N", "4i", -0.0666, 0, 0.4903], ["I", "4i", 0.3408, 0, 0.1866]], "relaxed_in": "r²SCAN+rVV10", "starting_structure": "a calculated one from the Alexandria database"}, "values": {"filled_shells": {"N 2p": {"electrons_per_atom": 3.0, "centre_eV": -4.75, "lower_mark_eV": -6.5, "upper_mark_eV": -3.5}, "I 5p": {"electrons_per_atom": 5.7, "centre_eV": -0.75, "lower_mark_eV": -1.5, "upper_mark_eV": -0.2}}, "shares_within_0.3_eV_of_the_valence_band_top_percent": {"I 5p": 97, "Sr 4d": 2, "the rest": 1}, "shares_within_0.3_eV_of_the_conduction_band_bottom_percent": {"Sr 4d": 79, "I 5p": 7, "N 2p": 4, "the rest": 10}, "shares_of_the_highest_filled_state_percent": {"I 5p": 99, "the rest": 1}, "shares_of_the_lowest_empty_state_percent": {"Sr 4d": 78, "N 2p": 7, "I 5p": 5, "the rest": 9}}, "ground_state": {"method": "r²SCAN+rVV10", "program": "our DFT code", "energy_above_hull_meV_per_atom": 24, "magnetic_order": "none"}, "notes_on_the_results": {"notes": ["The remaining notes are on the crystal's structure and ground state.", "The crystal's relaxation moved far from the starting structure."]}, "run_times": {"this_property": ["Our DFT code, r²SCAN+rVV10 single point with density of states, 2 runs (5 atoms, 108 k-points, 1,176-point k-mesh for the density of states): 18 to 22 s each on 16 vCPUs (Intel Xeon).", "Of these, the runs added for the analysis of the shells (methods run: r²SCAN+rVV10) used 4.8 vCPU-minutes.", "Of these, the runs added for the analysis of the band edges (methods run: r²SCAN+rVV10) used 5.9 vCPU-minutes.", "A calculation may also rest on runs that weren't added for it."]}}